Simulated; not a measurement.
{"formula": "Zr5Ni2Sb", "space_group": "I4/mcm", "property": "relaxed structure and formation energy", "method": {"name": "r²SCAN", "program": "dft", "known_error": "On alloys and other crystals with few anions or none in our tests, it missed measured formation enthalpies by 0.05 eV per atom and volumes by 1.5% on average. Its competing phases and elements may have used any of our builds. Put on one zero, their energies agreed within 0.13 meV per atom in nine of ten, but about one magnetic run in fifty ended in another state."}, "notes": ["A learned potential took the relaxation's first steps, and DFT finished it. No distortion of lower symmetry was looked for, except any that an order of spins or orbitals brings, so the crystal may be unstable against one.", "The values with spin–orbit coupling rest on a further run, with no atom moved and the spins started along c. All the others leave it out.", "The hull is built from a list of measured and predicted phases of these elements, in the same method. Most of those were relaxed by a learned potential and then loosely by DFT, which in a few left the potential's cell as it was.", "In our tests the cohesive energies of 22 transition metals missed by 0.4 eV per atom on average, and a compound carries its elements' errors in proportion.", "The states at the Fermi level are averaged over about 0.1 eV.", "A label such as Zr1 counts that element's sites, in the structure's order.", "The formation energy is relative to ω-Zr (lower in r²SCAN than its usual form), ferromagnetic fcc Ni and rhombohedral Sb.", "Our list of phases has no other structure of this formula, so none was compared.", "r²SCAN can give a metal moments that are too large, or that the real one lacks, and can choose the wrong order."], "values": {"formation_energy_eV_per_atom": -0.459, "energy_above_hull_meV_per_atom": 79, "cohesive_energy_eV_per_atom": 5.5, "band_gap_eV": 0.0, "states_at_fermi_level_per_eV_per_atom": 0.87, "unenhanced_sommerfeld_coefficient_mJ_per_K2_per_mol_of_atoms": 2.06, "density_g_per_cm3": 7.23, "volume_Å3_per_atom": 19.96, "magnetic_order": "antiferromagnetic", "kind_of_order_is_decided_in_this_method": true, "net_moment_μB_per_formula_unit": 0.0, "formation_energy_with_spin_orbit_eV_per_atom": -0.459, "band_gap_with_spin_orbit_eV": 0.0, "states_at_fermi_level_with_spin_orbit_per_eV_per_atom": 0.88, "dimensions_of_bonding": 3, "is_polar": false, "nearest_neighbours_Å": {"Ni–Ni": 2.53, "Zr–Ni": 2.65, "Zr–Sb": 3.05}, "neighbours": {"Zr1": "4 Ni at 2.82 Å, 2 Sb at 3.13 Å and 8 Zr at 3.19 Å", "Zr2": "3 Ni (2 at 2.65 and 1 at 2.79 Å), 2 Sb at 3.05 Å and 7 Zr at 3.17 to 3.63 Å", "Ni": "1 Ni at 2.53 Å and 8 Zr (4 at 2.65, 2 at 2.79 and 2 at 2.82 Å)", "Sb": "10 Zr (8 at 3.05 and 2 at 3.13 Å)"}, "lowest_mixture_of_other_formulas": [{"formula": "Zr6NiSb2", "space_group": "P-62m", "share_of_atoms": 0.562, "formation_energy_eV_per_atom": -0.652, "structure_is_from": "the Materials Project"}, {"formula": "ZrNi", "space_group": "Cmcm", "share_of_atoms": 0.25, "formation_energy_eV_per_atom": -0.456, "structure_is_from": "the Materials Project"}, {"formula": "Zr2Ni", "space_group": "I4/mcm", "share_of_atoms": 0.188, "formation_energy_eV_per_atom": -0.305, "structure_is_from": "the Materials Project"}], "energy_above_that_mixture_meV_per_atom": 79}, "structure": {"cell": {"a": 7.139, "c": 12.532}, "sites": [["Zr", "4c", 0, 0, 0], ["Zr", "16l", 0.157, 0.657, 0.1363], ["Ni", "8h", 0.3749, 0.8749, 0], ["Sb", "4a", 0, 0, 0.25]], "relaxed_in": "r²SCAN", "before_relaxation": {"source": "a calculated one from the Alexandria database", "space_group": "I4/mcm", "cell": {"a": 7.045, "c": 12.897}, "sites": [["Zr", "4c", 0, 0, 0], ["Zr", "16l", 0.1566, 0.6566, 0.1405], ["Ni", "8h", 0.3739, 0.8739, 0], ["Sb", "4a", 0, 0, 0.25]]}}, "run_times": {"relaxation_and_ground_state": ["The learned potential PET-OMat, first guess at the structure, which DFT may not use (16 atoms): 10 s on 4 vCPUs (Intel Xeon).", "r²SCAN single point, 4 runs (16 atoms): from 14 s (5×5×5 k-mesh, light settings) to 35 s (128 k-points, spin-polarised, light settings) on 4 vCPUs (Intel Xeon), summing to 1.9 min.", "r²SCAN single point, 7 runs (spin-polarised): from 20 s (32 atoms, 64 k-points, light settings) to 1.8 min (64 atoms, 32 k-points, light settings) on 16 vCPUs, summing to 7.0 min.", "r²SCAN relaxation, 2 runs (spin-polarised): 46 s (16 atoms, 147 k-points, 6 steps) and 1.9 min (32 atoms, 64 k-points, 5 steps) on 16 vCPUs (Intel Xeon).", "r²SCAN single point, 2 runs (spin-polarised, light settings): 47 s (16 atoms, 5×5×5 k-mesh) and 1.8 min (32 atoms, 64 k-points) on 16 vCPUs (Intel Xeon).", "r²SCAN single point with band energies (32 atoms, 144 k-points, bands at 63 k-points, spin-polarised): 4.2 min on 16 vCPUs (Intel Xeon).", "r²SCAN single point with density of states (32 atoms, 32 k-points, 256-point k-mesh for the density of states, spin-polarised): 54 s on 16 vCPUs (Intel Xeon).", "r²SCAN+SOC single point with density of states (32 atoms, 32 k-points, 256-point k-mesh for the density of states): 4.6 min on 16 vCPUs (Intel Xeon).", "Together these used 6.0 vCPU-hours."]}}